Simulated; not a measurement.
{"formula": "La2Pd2Ge3", "space_group": "Cmcm", "property": "orbital make-up of the electronic states", "method": {"name": "r²SCAN, with Löwdin's projections of the states", "program": "our DFT code", "known_error": "In our tests on 61 crystals, our DFT code and VASP agreed within 0.05 eV on a centre and 1 point on a share nine times in ten, but another choice of orbitals often changes a share by 10 to 60% of itself, and typically moves a centre by 0.1 eV, or by 0.3 for an early metal's d and 0.7 for a metal's p."}, "notes": ["Our DFT code projects the states on free atoms' orbitals, made orthogonal by Löwdin's method, and our own script averages over energy, so counts and shares are approximate.", "A shell's centre is the mean energy of the middle 80% of its filled states, over all its element's atoms, and its marks are the means around their 10% and 90% points. Its count includes its share of the bonds, so a formally empty shell has one too.", "Energies are from the Fermi level, and states are counted down to −12 eV, or −17 for La 5d, Ge 4s and Ge 4p. A shell may have gaps between its marks, so its centre is a mean and needn't be a level. Weight in a distant band can pull a mark far out, and the centre too.", "Densities of states are of both spins, and are converged to about 5%, except beside narrow peaks and in dips. Those at the Fermi level are averaged over about 0.1 eV, so beside a steep edge they take in its tail.", "The rest of the states lies in shells that aren't named, such as most elements' outer s, or in no orbital, as between the atoms. Most metals' empty p shells aren't projected on, so their neighbours' counts and shares take in part of that weight.", "The d shell of La is wide enough to take in part of the neighbours' states, so its weight in the filled states and at the Fermi level can be too high.", "The f shell of La is empty in the free atom, so its count is mixed in from other states, and its weight in the filled states and at the Fermi level depends much on the projection."], "structure": {"cell": {"a": 4.412, "b": 18.843, "c": 7.14}, "sites": [["La", "4c", 0, 0.055, 0.25], ["La", "4c", 0, 0.8426, 0.25], ["Pd", "8f", 0, 0.3035, 0.5498], ["Ge", "4c", 0, 0.2226, 0.25], ["Ge", "8f", 0, 0.4386, 0.069]], "relaxed_in": "r²SCAN", "starting_structure": "a calculated one from the Alexandria database"}, "values": {"filled_shells": {"La 5d": {"electrons_per_atom": 2.2, "centre_eV": -2.54, "lower_mark_eV": -7.8, "upper_mark_eV": -0.4}, "La 4f": {"electrons_per_atom": 0.2, "centre_eV": -1.86, "lower_mark_eV": -5.3, "upper_mark_eV": -0.3}, "Pd 4d": {"electrons_per_atom": 9.2, "centre_eV": -3.27, "lower_mark_eV": -4.6, "upper_mark_eV": -1.8}, "Ge 4s": {"electrons_per_atom": 1.4, "centre_eV": -8.66, "lower_mark_eV": -10.4, "upper_mark_eV": -3.9}, "Ge 4p": {"electrons_per_atom": 2.8, "centre_eV": -2.82, "lower_mark_eV": -6.1, "upper_mark_eV": -0.7}}, "states_at_the_fermi_level_per_eV_per_atom": 0.44, "mean_states_per_eV_per_atom_in_ranges_from_the_fermi_level": {"−1.5 to 0 eV": 0.52, "−0.3 to 0 eV": 0.37, "0 to 0.3 eV": 0.56, "0 to 1.5 eV": 0.43}, "shares_at_the_fermi_level_percent": {"La 5d": 38, "Ge 4p": 32, "Pd 4d": 19, "La 4f": 4, "Ge 4s": 2, "the rest": 6}, "states_at_the_fermi_level_per_eV_per_atom_of_its_element": {"La 5d": 0.58, "La 4f": 0.06, "Pd 4d": 0.29, "Ge 4s": 0.016, "Ge 4p": 0.32}}, "ground_state": {"method": "r²SCAN", "program": "our DFT code", "energy_above_hull_meV_per_atom": 41, "magnetic_order": "none"}, "notes_on_the_results": {"notes": ["Within 1.5 eV of the Fermi level the density of states, per eV and atom and averaged over about 0.1 eV, is highest (0.86) at −0.95 eV. It stays above half of that from −1.28 to −0.48 eV. Within 1.5 eV of the Fermi level it is lowest (0.23) at +0.70 eV."]}, "run_times": {"this_property": ["Our DFT code, r²SCAN single point with density of states (14 atoms, 320 k-points, 2,025-point k-mesh for the density of states): 74 s on 16 vCPUs (AMD EPYC)."]}}